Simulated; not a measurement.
{"formula": "Cu2ZnGeS4", "space_group": "I-4", "property": "relaxed structure and ground state", "method": {"name": "AM05", "program": "VASP 6.6.1", "in_general": "The crystal is relaxed with density functional theory in VASP, a plane-wave PAW code, using AM05, a GGA functional, with spin. DFT starts from a learned potential's guess (PET-MAD or PET-OMat) where that lies near the starting structure, and from the starting structure too where the guess goes far. A few collinear magnetic orders are tried wherever a moment survives, and the relaxation keeps the starting symmetry unless such an order lowers it. All this is at 0 K, for perfectly ordered crystals, without zero-point energy, spin–orbit coupling, a Hubbard U or long-range dispersion forces. VASP gives the energies, forces and stresses, and our own optimiser moves the atoms and the cell, with the stress corrected for the finite cutoff."}, "values": {"volume_Å3_per_atom": 18.28, "density_g_per_cm3": 4.47, "band_gap_eV": 0.69, "least_direct_gap_eV": 0.69, "magnetic_order": "none"}, "structure": {"cell": {"a": 5.278, "c": 10.5}, "sites": [["Cu", "2a", 0, 0, 0], ["Cu", "2c", 0, 0.5, 0.25], ["Zn", "2b", 0, 0, 0.5], ["Ge", "2d", 0, 0.5, 0.75], ["S", "8g", 0.2437, 0.247, 0.8734]], "relaxed_in": "AM05", "starting_structure": "a calculated one from the Materials Cloud three-dimensional crystals database, as copied in the data set Massive Atomic Diversity", "before_relaxation": {"space_group": "I-4", "cell": {"a": 5.267, "c": 10.484}, "sites": [["Cu", "2a", 0, 0, 0], ["Cu", "2c", 0, 0.5, 0.25], ["Zn", "2b", 0, 0, 0.5], ["Ge", "2d", 0, 0.5, 0.75], ["S", "8g", 0.2442, 0.2461, 0.8736]]}}, "notes_on_the_results": {"notes": ["Relaxed Cu₂ZnGeS₄: space group I-4, 8 atoms in the primitive cell, 18.28 Å³ per atom, 4.47 g/cm³", "Neighbours: Cu1 has 4 S at 2.26 Å [CuS₄ tetrahedron]. Cu2 has 4 S at 2.28 Å [CuS₄ tetrahedron]. Zn has 4 S at 2.32 Å [ZnS₄ tetrahedron]. Ge has 4 S at 2.26 Å [GeS₄ tetrahedron]. S has 1 Ge at 2.26 Å, 2 Cu at 2.26 and 2.28 Å and 1 Zn at 2.32 Å. The shortest Cu–Cu distance is 3.72 Å, Cu–Zn 3.72 Å, Cu–Ge 3.72 Å and Zn–Ge 3.72 Å.", "Elemental S couldn't be calculated in AM05, so there is no formation energy.", "Magnetism: no moments survive from a start with parallel spins.", "Band gap (AM05): 0.69 eV, direct, at Γ."]}, "run_times": {"this_calculation": ["VASP, AM05 single point, 2 runs (8 atoms): 22 s (32 k-points, spin-polarised, light settings) and 26 s (128 k-points) on 16 vCPUs.", "The learned potential PET-OMat, finite-difference Hessian to precondition DFT's relaxation (8 atoms): 12 s on 4 vCPUs (Intel Xeon).", "VASP, AM05 relaxation (8 atoms, 75 k-points, 3 steps): 77 s on 16 vCPUs (Intel Xeon).", "VASP, AM05 single point with band energies (8 atoms, 128 k-points, bands at 129 k-points): 67 s on 16 vCPUs (Intel Xeon).", "Together these used 52 vCPU-minutes."]}}